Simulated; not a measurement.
{"formula": "Mn3CoAs4", "space_group": "P2/m", "property": "band gap", "method": {"name": "HSE06, without phonons or spin–orbit coupling", "program": "dft", "known_error": "In our tests HSE06 closed several narrow gaps, of up to 0.3 eV, and an optical one of 0.75 eV. A zero can also be false where the real crystal has a lower symmetry."}, "notes": ["The run keeps the crystal's symmetry, so it could miss a gap that needs orbitals or charges to order.", "The remaining notes are on the crystal's structure and ground state.", "r²SCAN puts the magnetic metals Cr, Fe and Co too low in energy beside many of their compounds, so one that has been made can seem unstable, most of all where that element is among its competing phases.", "r²SCAN can give a metal moments that are too large, or that the real one lacks, and can choose the wrong order.", "r²SCAN's large moments on Mn made several metals' volumes over 5% too large in our tests."], "structure": {"cell": {"a": 5.51, "b": 3.734, "c": 6.432, "beta": 90}, "sites": [["Mn", "1a", 0, 0, 0], ["Mn", "1d", 0.5, 0, 0], ["Mn", "1f", 0, 0.5, 0.5], ["Co", "1h", 0.5, 0.5, 0.5], ["As", "2m", 0.2722, 0, 0.3418], ["As", "2n", 0.2598, 0.5, 0.828]], "relaxed_in": "r²SCAN", "starting_structure": "a calculated one from the Open Quantum Materials Database"}, "values": {"band_gap_eV": 0.0}, "ground_state": {"method": "r²SCAN", "program": "dft", "energy_above_hull_meV_per_atom": 33, "band_gap_eV": 0.0, "magnetic_order": "ferromagnetic"}, "notes_on_the_results": {"notes": ["Neither spin has a gap at the Fermi level in HSE06.", "The remaining notes are on the crystal's structure and ground state.", "The crystal's relaxation began in space group Pm with 8 atoms in the primitive cell, and ended within 0.03 Å of the higher symmetry of space group P2/m."]}, "run_times": {"this_property": ["HSE06 single point with band energies (8 atoms, 120 k-points, bands at 12 k-points, spin-polarised): 96 s on 16 vCPUs (AMD EPYC).", "HSE06 single point (8 atoms, 120 k-points, spin-polarised): 39 s on 16 vCPUs (AMD EPYC).", "Together these used 36 vCPU-minutes."]}}